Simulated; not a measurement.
{"formula": "Sr2PtZn6", "space_group": "P-3m1", "property": "Bader charges", "method": {"name": "r²SCAN, with Bader's analysis of the density", "program": "our DFT code", "known_error": "In our tests on over 100 crystals, our DFT code's and VASP's mean charges of an element differed by 0.01 e in the median, and by about 0.3 e at most, in perchlorates, where our DFT code's match a calculation with all the electrons."}, "notes": ["A Bader charge is not an oxidation state: in a salt it's usually smaller, and in an alloy it also counts how the atoms share the space.", "Our own script averages the atoms' charges, and gives any maximum of the density on a bond between two like atoms of a non-metal or metalloid to those atoms.", "Electrons between the atoms, as in an electride, count as an atom's unless the density has a maximum there.", "The values leave out spin–orbit coupling."], "structure": {"cell": {"a": 5.802, "c": 6.034}, "sites": [["Sr", "2d", "1/3", "2/3", 0.1443], ["Pt", "1a", 0, 0, 0], ["Zn", "6i", 0.171, 0.829, 0.6623]], "relaxed_in": "r²SCAN", "starting_structure": "a calculated one from the Alexandria database"}, "values": {"mean_charges_e": {"Sr": 1.33, "Pt": -1.44, "Zn": -0.2}, "mean_basin_volumes_Å3": {"Sr": 18.4, "Pt": 27.9, "Zn": 18.6}}, "ground_state": {"method": "r²SCAN", "program": "our DFT code", "energy_above_hull_meV_per_atom": 80, "magnetic_order": "none"}, "run_times": {"this_property": ["Our DFT code, r²SCAN single point with Bader charges (9 atoms, 600 k-points): 24 s on 4 vCPUs (AMD EPYC)."]}}